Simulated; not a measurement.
{"formula": "NaS3", "space_group": "P2_1/c", "property": "spin–orbit splittings at the band edges", "method": {"name": "r²SCAN with spin–orbit coupling", "program": "dft", "known_error": "In our tests on 11 semiconductors with no atom heavier than tellurium, r²SCAN's split-off energies were typically 5% under the measured ones (in Carrier and Wei, arXiv:cond-mat/0403409), while its gaps are usually too narrow, and its spin splittings have had only one test against measurement (Sakano et al., arXiv:1205.3005)."}, "notes": ["The bands, and so the gap, were made self-consistent with spin–orbit coupling, with no atom moved.", "The crystal has an inversion, which with time reversal keeps every level twofold, so no band's spins are split."], "values": {"r²SCAN_gap_without_the_coupling_eV": 0.96, "r²SCAN_gap_with_the_coupling_eV": 0.96, "valence_top_at": "Γ", "conduction_bottom_at": "Γ", "valence_spin_splitting_meV": 0, "valence_spin_splitting_coefficient_α_eV_Å": 0, "conduction_spin_splitting_meV": 0, "conduction_spin_splitting_coefficient_α_eV_Å": 0}, "structure": {"cell": {"a": 5.733, "b": 12.084, "c": 5.725, "beta": 100.47}, "sites": [["Na", "4e", 0.0075, 0.1254, 0.2565], ["S", "4e", 0.0472, 0.126, 0.7624], ["S", "4e", 0.408, 0.1238, 0.8626], ["S", "4e", 0.5, 0.1013, 0.2076]], "relaxed_in": "r²SCAN", "starting_structure": "a guess, made by putting other elements into another crystal's structure, and relaxing or resizing it with learned potentials"}, "ground_state": {"method": "r²SCAN", "program": "dft", "energy_above_hull_meV_per_atom": 2, "magnetic_order": "none"}, "notes_on_the_results": {"notes": ["Without the coupling, neither edge is a threefold level that lies clear of the other bands, so no split-off energy is given.", "The remaining notes are on the crystal's structure and ground state.", "The crystal's relaxation began in space group Pc with 16 atoms in the primitive cell, and ended within 0.03 Å of the higher symmetry of space group P2_1/c.", "At its size, the gap in r²SCAN is typically 20 to 40% too narrow, by our tests, and can be under half the real one."]}, "run_times": {"this_property": ["r²SCAN+SOC single point with band energies (16 atoms, 48 k-points, with a search for the band edges over many further k-points): 18 s on 16 vCPUs (AMD EPYC)."]}}